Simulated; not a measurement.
{"formula": "Nb3TeBr3Cl4", "space_group": "P3m1", "property": "Bader charges", "method": {"name": "r²SCAN+rVV10, with Bader's analysis of the density", "program": "our DFT code", "known_error": "In our tests on over 100 crystals, our DFT code's and VASP's mean charges of an element differed by 0.01 e in the median, and by about 0.3 e at most, in perchlorates, where our DFT code's match a calculation with all the electrons."}, "notes": ["Sites are numbered by element in the order of the structure's list, and are given only where an element's atoms differ by 0.05 e or more.", "A Bader charge is not an oxidation state: in a salt it's usually smaller, and in an alloy it also counts how the atoms share the space.", "Our own script averages the atoms' charges, and gives any maximum of the density on a bond between two like atoms of a non-metal or metalloid to those atoms.", "The values leave out spin–orbit coupling."], "caution": "The crystal's structure or ground state is in some doubt; see the notes after the results.", "structure": {"cell": {"a": 7.05, "c": 6.592}, "sites": [["Nb", "3d", 0.1373, 0.8627, 0], ["Te", "1a", 0, 0, 0.3191], ["Br", "3d", 0.5017, 0.4983, 0.2179], ["Cl", "1b", "1/3", "2/3", 0.8009], ["Cl", "3d", 0.8345, 0.1655, 0.7648]], "relaxed_in": "r²SCAN+rVV10", "starting_structure": "a calculated one, made by putting other elements into a structure from the Materials Project or the Crystallography Open Database and relaxing it with the learned potential PET-OMat"}, "values": {"mean_charges_e": {"Nb": 1.5, "Te": -0.38, "Br": -0.56, "Cl": -0.61}, "charges_of_unlike_sites_e": {"Cl1": -0.68, "Cl2": -0.59}, "mean_basin_volumes_Å3": {"Nb": 14.0, "Te": 33.9, "Br": 31.9, "Cl": 27.9}}, "ground_state": {"method": "r²SCAN+rVV10", "program": "our DFT code", "energy_above_hull_meV_per_atom": 15, "magnetic_order": "none"}, "notes_on_the_results": {"notes": ["The remaining notes are on the crystal's structure and ground state.", "At its size, the gap in r²SCAN+rVV10 is typically 20 to 40% too narrow, by our tests, and can be under half the real one."]}, "run_times": {"this_property": ["Our DFT code, r²SCAN+rVV10 single point with Bader charges (11 atoms, 162 k-points): 47 s on 4 vCPUs (Intel Xeon)."]}}